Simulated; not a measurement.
{"formula": "Li2Cd2O3", "space_group": "C2/m", "property": "relaxed structure and formation energy", "method": {"name": "r²SCAN", "program": "dft", "known_error": "On oxides and halides in our tests, it missed measured formation enthalpies by 0.07 eV per atom and volumes by 1% on average. Its competing phases and elements may have used any of our builds. Put on one zero, their energies agreed within 0.13 meV per atom in nine of ten, but about one magnetic run in fifty ended in another state."}, "notes": ["A learned potential took the relaxation's first steps, and DFT finished it. No distortion of lower symmetry was looked for, except any that an order of spins or orbitals brings, so the crystal may be unstable against one.", "The hull is built from a list of measured and predicted phases of these elements, in the same method. Most of those were relaxed by a learned potential and then loosely by DFT, which in a few left the potential's cell as it was.", "A label such as O1 counts that element's sites, in the structure's order.", "The formation energy is relative to bcc Li, hcp Cd and O₂ molecules.", "The gap of an oxide of Zn, Cd, In or tetravalent Sn in r²SCAN is often half the real one."], "caution": "Some of these results are doubtful; see the notes after them.", "values": {"formation_energy_eV_per_atom": -1.514, "energy_above_hull_meV_per_atom": 55, "cohesive_energy_eV_per_atom": 3.49, "band_gap_eV": 0.85, "gap_is_direct": false, "least_direct_gap_eV": 1.0, "density_g_per_cm3": 5.77, "volume_Å3_per_atom": 11.79, "magnetic_order": "none", "dimensions_of_bonding": 3, "is_polar": false, "nearest_neighbours_Å": {"Li–O": 1.9, "Cd–O": 2.25}, "neighbours": {"Li": "4 O (1 at 1.90, 1 at 1.98 and 2 at 2.03 Å) [LiO₄ tetrahedron, angles 104 to 128°]", "Cd": "5 O (2 at 2.25, 2 at 2.30 and 1 at 2.39 Å) [CdO₅ square pyramid]", "O1": "2 Li at 1.98 Å (180° apart) and 4 Cd at 2.30 Å", "O2": "3 Li (1 at 1.90 and 2 at 2.03 Å) and 3 Cd (2 at 2.25 and 1 at 2.39 Å)"}, "shortest_distances_of_other_pairs_Å": {"Li–Li": 2.42, "Li–Cd": 2.8, "Cd–Cd": 3.21}, "lowest_mixture_of_other_formulas": [{"formula": "Li2CdO2", "space_group": "P-3m1", "share_of_atoms": 0.714, "formation_energy_eV_per_atom": -1.693, "structure_is_from": "OQMD"}, {"formula": "CdO", "space_group": "Fm-3m", "share_of_atoms": 0.286, "formation_energy_eV_per_atom": -1.257, "structure_is_from": "the Materials Project"}], "energy_above_that_mixture_meV_per_atom": 55}, "structure": {"cell": {"a": 10.584, "b": 3.208, "c": 5.357, "beta": 114.81}, "sites": [["Li", "4i", 0.1795, 0, 0.3288], ["Cd", "4i", 0.395, 0, 0.1558], ["O", "2a", 0, 0, 0], ["O", "4i", 0.2103, 0, 0.7044]], "relaxed_in": "r²SCAN", "before_relaxation": {"source": "a calculated one from the Alexandria database", "space_group": "C2/m", "cell": {"a": 10.793, "b": 3.261, "c": 5.453, "beta": 113.6}, "sites": [["Li", "4i", 0.1773, 0, 0.3285], ["Cd", "4i", 0.3915, 0, 0.15], ["O", "2a", 0, 0, 0], ["O", "4i", 0.212, 0, 0.7059]]}}, "notes_on_the_results": {"notes": ["Through its 4 O, Li shares edges with 2 Li and 3 Cd, and corners with 3 Li (Li–O–Li 104 to 180°) and 7 Cd. Through its 5 O, Cd shares edges with 3 Li and 5 Cd, and corners with 7 Li and 2 Cd (Cd–O–Cd 180°).", "Learned potentials relaxed some other structures of this formula and put them higher, and DFT didn't calculate them, so one may still be lower. The nearest is in space group P2_1/c, and is estimated to lie about 55 meV per atom higher.", "The relaxed crystal is itself among the listed phases, one from Alexandria.", "No moments survive from a start with parallel spins.", "The band gap is indirect, from the zone-boundary point k = (1, 0, −0.5) to Γ. The least direct gap lies at Γ. Here k is in the reciprocal axes of the conventional cell."]}, "run_times": {"relaxation_and_ground_state": ["The learned potential PET-MAD, first guess at the structure, which DFT may not use (7 atoms): 12 s on 4 vCPUs (AMD EPYC).", "r²SCAN single point, 3 runs (7 atoms): from 6 s (120 k-points, spin-polarised) to 21 s (480 k-points) on 4 vCPUs (Intel Xeon), summing to 37 s.", "r²SCAN relaxation (7 atoms, 225 k-points, 6 steps): 15 s on 4 vCPUs (Intel Xeon).", "r²SCAN single point with band energies (7 atoms, 288 k-points, bands at 425 k-points): 9 s on 16 vCPUs (Intel Xeon).", "r²SCAN single point with band energies (7 atoms, 288 k-points, bands at 10 k-points): 8 s on 4 vCPUs (Intel Xeon).", "Together these used 7.2 vCPU-minutes."]}}